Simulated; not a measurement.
{"formula": "Li(H2SeO3)(HSeO3)", "space_group": "Pc", "property": "relaxed structure and ground state", "method": {"name": "optB86b-vdW", "program": "VASP 6.6.1", "in_general": "The crystal is relaxed with density functional theory in VASP, a plane-wave PAW code, using optB86b-vdW, a nonlocal van der Waals functional, with spin. DFT starts from a learned potential's guess (PET-MAD or PET-OMat) where that lies near the starting structure, and from the starting structure too where the guess goes far. A few collinear magnetic orders are tried wherever a moment survives, and the relaxation keeps the starting symmetry unless such an order lowers it. All this is at 0 K, for perfectly ordered crystals, without zero-point energy, spin–orbit coupling or a Hubbard U. VASP gives the energies, forces and stresses, and our own optimiser moves the atoms and the cell, with the stress corrected for the finite cutoff."}, "structure": {"cell": {"a": 5.447, "b": 7.874, "c": 7.084, "beta": 122.2}, "sites": [["Li", "2a", 0, 0.2428, 0], ["H", "2a", 0.0136, 0.3924, 0.6083], ["H", "2a", 0.5074, 0.2297, 0.5547], ["H", "2a", 0.9073, 0.1453, 0.3331], ["Se", "2a", 0.3394, 0.0999, 0.7774], ["Se", "2a", 0.6122, 0.3954, 0.2244], ["O", "2a", 0.0794, 0.0241, 0.5215], ["O", "2a", 0.1841, 0.2787, 0.8084], ["O", "2a", 0.41, 0.2922, 0.3018], ["O", "2a", 0.5924, 0.2019, 0.7178], ["O", "2a", 0.8051, 0.2244, 0.1923], ["O", "2a", 0.9031, 0.4825, 0.4811]], "relaxed_in": "optB86b-vdW", "starting_structure": "a measured one, of the deuterated compound, from the Crystallography Open Database", "before_relaxation": {"space_group": "Pc", "cell": {"a": 5.447, "b": 7.903, "c": 7.148, "beta": 122.41}, "sites": [["Li", "2a", 0, 0.2433, 0], ["H", "2a", 0.0133, 0.3876, 0.6077], ["H", "2a", 0.4988, 0.2275, 0.5542], ["H", "2a", 0.9005, 0.1484, 0.3247], ["Se", "2a", 0.3295, 0.1008, 0.7674], ["Se", "2a", 0.6189, 0.3946, 0.2291], ["O", "2a", 0.0779, 0.0248, 0.519], ["O", "2a", 0.1717, 0.2737, 0.7975], ["O", "2a", 0.4168, 0.2912, 0.299], ["O", "2a", 0.5755, 0.2012, 0.7121], ["O", "2a", 0.8042, 0.2299, 0.1921], ["O", "2a", 0.9005, 0.4781, 0.4757]]}}, "values": {"volume_Å3_per_atom": 10.71, "density_g_per_cm3": 3.41, "formation_energy_eV_per_atom": -1.118, "band_gap_eV": 4.23, "least_direct_gap_eV": 4.3, "magnetic_order": "none"}, "measured": ["Measured at an unlisted temperature: a = 5.447 Å, b = 7.903 Å, c = 7.148 Å and β = 122.41° (Liminga and Tellgren, Acta Crystallographica B 38, 1551, 1982; COD 2107041). That crystal had deuterium in place of hydrogen. The relaxed volume is 1.0% smaller. In the measured cell, the relaxed fractional coordinates put every atom within 0.07 Å of its measured place."], "notes_on_the_results": {"notes": ["Relaxed Li(H₂SeO₃)(HSeO₃): space group Pc, 24 atoms in the primitive cell, 10.71 Å³ per atom, 3.41 g/cm³", "Neighbours: Li has 6 O at 2.07 to 2.21 Å [LiO₆ octahedron, angles 85 to 92°]. H1 and H2 have 1 O at 1.01 to 1.05 Å, and face 1 O at 1.51 to 1.65 Å (O–H···O 172 to 174°). H3 has 1 O at 1.05 Å, and faces 1 O at 1.50 Å (O–H···O 172°). Se1 and Se2 have 3 O at 1.68 to 1.83 Å [SeO₃ trigonal pyramid]. O1, O2 and O3 have 1 H at 1.50 to 1.65 Å on another atom, 1 Se at 1.68 to 1.72 Å and 1 Li at 2.09 to 2.15 Å. O4, O5 and O6 have 1 H at 1.01 to 1.05 Å, 1 Se at 1.79 to 1.83 Å and 1 Li at 2.07 to 2.21 Å.", "Formation energy: −1.118 eV per atom, from bcc Li (space group Im-3m), H₂ molecules, trigonal Se (space group P3_121) and O₂ molecules.", "Magnetism: no moments survive from a start with parallel spins.", "Band gap (optB86b-vdW): 4.23 eV, indirect, from the zone-boundary point k = (0.5, 0, 0) to the zone-boundary point k = (0.5, 0.5, 0). The least direct gap is 4.30 eV, at the zone-boundary point k = (0.5, 0, 0). Here k is in the reciprocal axes of the conventional cell."]}, "run_times": {"this_calculation": ["The learned potential PET-MAD, first guess at the structure, which DFT may not use (24 atoms): 11 s on 4 vCPUs (Intel Xeon).", "VASP, optB86b-vdW single point, 2 runs (24 atoms): 40 s (20 k-points, spin-polarised, light settings) and 77 s (80 k-points) on 32 vCPUs (AMD EPYC).", "The learned potential PET-OMat, finite-difference Hessian to precondition DFT's relaxation (24 atoms): 13 s on 4 vCPUs (Intel Xeon).", "VASP, optB86b-vdW relaxation (24 atoms, 20 k-points, 5 steps): 4.0 min on 32 vCPUs (AMD EPYC).", "VASP, optB86b-vdW single point with band energies (24 atoms, 40 k-points, bands at 167 k-points): 3.1 min on 32 vCPUs (Intel Xeon).", "Together these used 4.9 vCPU-hours."]}}